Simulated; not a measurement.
{"title": "Selective deposition: a molecule's loss from a full layer of AcOH [acetic acid] on bare Pt(111), by H₂ [hydrogen]", "notation": "A star marks what is bound to the surface. Where an atom or a bond is called the face's, it may be the layer's.", "scope": "Only a few sorts of loss were searched, and “the by-product” is whatever leaves the layer. The co-reactant has to react within the layer. Any that splits elsewhere on the metal and diffuses in is left out. No other isomer of what leaves was searched.", "series": [{"series": "Selective deposition: a molecule's loss from a layer of AcOH [acetic acid] on each surface, by H₂ [hydrogen]", "what_changes": "the surface"}, {"series": "Selective deposition: a molecule's loss from a layer of each inhibitor on bare Pt(111), by H₂ [hydrogen]", "what_changes": "the inhibitor"}, {"series": "Selective deposition: a molecule's loss from a layer of AcOH [acetic acid] on bare Pt(111), by each co-reactant", "what_changes": "the co-reactant"}], "method": {"slab": "The slab was cut from the bulk crystal, with 4 atomic layers. The lowest 2 are held at the bulk's places. Its pattern was then repeated in a wider cell. It carries a layer of C₂H₃O₂ from AcOH, held by O–Pt bonds (AcOH → C₂H₃O₂* + ½ H₂), with 12 in the cell, or 7.2 per nm². Learned potentials proposed that packing, and it's full by our own criterion. For each sort of loss up to three molecules were tried, from the half that the potential finds better held (or the nearest pairs, for a disulfide), and the easiest is given. A weaker one may go sooner, and the last ones later. For this record DFT relaxed all but the 50 held atoms of the slab's 184 (Pt₁₀₀C₂₄H₃₆O₂₄), in a periodic cell of 13.88 by 13.88 Å at 120° (1.67 nm²) that is 27.5 Å high.", "dft": "Plane-wave PAW DFT, with a cutoff of 570 eV (around which the plane waves fade out), a 2×2 mesh of k-points shifted from Γ by 0.5 and 0.5 of a step, Gaussian smearing of 0.2 eV and a dipole correction. Each gas is one molecule in a box, at the same cutoff. Structures were converged on r²SCAN+rVV10's own forces, to 0.03 eV/Å unless a doubt says otherwise, by our optimiser, in which a learned potential only chooses the next point. Each energy is then a single point with a search for lower electronic states, magnetic ones included. The values in optB88-vdW, rev-vdW-DF2 and RPBE are such single points on r²SCAN+rVV10's structures, and not those methods' own minima or saddles. RPBE has no dispersion term, so can put a state that dispersion binds, as it does a large adsorbed molecule, far too high.", "search_for_poses": "The bound state is the lowest unreacted one that the searches for reactions met, so only places near the reacting sites were tried.", "search_for_reactions": "The sorts of reaction were chosen by rule, from the molecule's groups and the face's sites. Each was searched with the potential PET-MAD (PET-MAD-S 1.6, learned from r²SCAN without spin), with D3(BJ) added, from many docked starts at a few sites of each kind, by climbing from half-made bonds and by driving them. DFT followed the likeliest paths of the likeliest sorts, going by their tops and by how firmly their products are held. A product is its own path's, and a lower one may lie at another site. A saddle has a negative curvature in DFT, and was followed down on both sides. No barrier was searched for between the gas, the bound state and a path's own start. A lower path, or another reaction altogether, may exist.", "warnings": "The optimiser's points go through the program's interface for dynamics, which can warn of a trajectory's energy whenever the search jumps to an unrelated structure. A real change of electronic state at a given structure shows against its single point, and is then listed as a doubt.", "states": "All of these are r²SCAN+rVV10's, unless a key names another method. An atom's number is its place in the cell, and a bonded neighbour is any atom within about 1.3 times the sum of the covalent radii, which at a saddle can be a mere contact. Energies count from the surface before the step, with any arriving gas far away. An imaginary wavenumber is from DFT's curvature along a direction that the optimiser's model gave, so its size is a lower limit. Where a molecule has no bound empty level, its LUMO is a state of its box. A d band's centre is taken from 10 eV below the Fermi level to 5 eV above. The dipole is the whole cell's, and is positive where its positive end is on top. Lists of vibrations hold the other atoms still, and so can give a smaller imaginary one. Positions are those of the molecule and the atoms that hold it, with the vacuum along +z."}, "known_errors": ["This method's transition states missed our check against measurements: r²SCAN+rVV10 put 18 of 19, mostly of small molecules on silicon and metals, lower against the gas than experiments do, and was off by 0.38 eV on average (76% of their mean size, or 3.7 decades in a rate at 250 °C), and rev-vdW-DF2 by 0.30 eV (59%). A second check judged r²SCAN+rVV10's mean errors by pass marks that we fixed beforehand. Its measurements are mostly of small molecules, and its desorptions mostly of weakly bound ones, near 200 K. The 55 free-energy barriers to desorption from metals were 22% off, mostly too high, which passes, but is no better than guessing one value for all (rev-vdW-DF2 was 30% off, mostly too low, and misses). Without Au and Ag r²SCAN+rVV10's error is 32%, which would miss. The 31 on bare oxides and graphite were 18% off, which passes (rev-vdW-DF2 was 29% off, and misses). The 20 prefactors of desorption were 1.5 decades off, mostly too high, which only just passes, but is no better than guessing one value for all. The 16 free-energy barriers to a first reaction on metals were 26% off, mostly too low, which misses (rev-vdW-DF2 was 26% off, mostly too low, and misses). The 14 free-energy barriers to a layer's decomposition on metals were 51% off, mostly too high, which misses, and is no better than guessing one value for all (rev-vdW-DF2 was 50% off, and misses). The worst was four times too high, in a perfect layer that left its fragments no free site, and 3 more layers gave no value. The 10 chances that a precursor reacts at a collision were 4.2 decades off, too high in 8, which misses, and is no better than guessing one value for all (rev-vdW-DF2 was 4.0 decades off, too high in 8, and misses). About half of those references are our estimates from the dose that saturates a face, whereas the calculation is for its best site. The 12 chances that H₂ or CH₄ reacts at a collision with a metal were 1.6 decades off, too high in 12, which passes (rev-vdW-DF2 was 1.0 decades off, too high in 10, and passes). The 43 full layers' densities were 27% off, which misses. On metals the outcome was right for 42 of 43 molecules that react on heating, and 18 of 27 that leave whole, which misses. Another 5 of its slowest cases hadn't ended. No rate was checked for a precursor of Mo, Ru or Hf, on a native oxide, or for any precursor on a layer.", "Outside the rates, energies are electronic ones, extrapolated to no smearing, with no zero-point, thermal or entropy terms and no spin–orbit coupling. They hold for this slab and coverage, and the slab's size wasn't varied for this case.", "The layer is one small, perfect patch, and its neighbours' rearranging adds noise to every energy. A molecule beside a gap, a step or an earlier loss may go much sooner. One that has made further bonds to the face or to its neighbours, which this layer leaves out, may go much later.", "These are calculated steps on ideal slabs, and no forecast of whether or where a film grows, even where the methods agree. A rule that we built on such steps called 22 of 50 published cases of selective deposition rightly (44%), where always saying “no selectivity” gets 25."], "doubts": ["Some of these results are doubtful; see the notes after them."], "binding": {"value": {"quantity": "adsorption energy, which is negative where it binds. With its sign turned it's the barrier to desorption, if none lies in the way of adsorption"}, "held_by": "2 bonds between its H and the face's Pt", "shortest_distances_Å": {"its H to the face's Pt": 1.69}, "its_most_stretched_bond": "H–H, by 22%", "states": {"the surface alone": {"bonded_neighbours_Å": {"Pt100": "9 Pt at 2.72 to 2.77"}, "bader_charges_e": {"Pt100": -0.02}, "work_function_eV": 3.22, "d_band_centres_from_the_fermi_level_eV": {"Pt100": -2.61}, "dipole_e_Å": 2.46}, "the free molecule": {"bonded_neighbours_Å": {"H185": "H186 0.74", "H186": "H185 0.74"}, "bader_charges_e": {"H185": 0.0, "H186": 0.0}, "homo_lumo_gap_eV": {"r²SCAN+rVV10": 10.91}}, "the bound molecule": {"bonded_neighbours_Å": {"Pt100": "H186 1.69, H185 1.69, 9 Pt at 2.77 to 2.82", "H185": "H186 0.90, Pt100 1.69", "H186": "H185 0.90, Pt100 1.69"}, "bader_charges_e": {"Pt100": 0.04, "H185": 0.06, "H186": 0.06, "sum over the atoms from the gas": 0.12}, "work_function_eV": 3.18, "dipole_e_Å": 2.49}}, "vibrations": {"method": "r²SCAN+rVV10, harmonic, with imaginary wavenumbers written as negative", "moving_atoms": "H2", "zero_point_energy_less_the_reactants_eV": 0.13, "wavenumbers_per_cm": [2608, 1750, 720, 582, 447, 417]}, "positions_Å": "Pt100 -4.21 8.82 12.80; H185 -3.98 8.42 14.43; H186 -4.40 9.22 14.43"}, "reactions": [{"sort": "the group's replacement by the co-reactant", "equation": "C₂H₃O₂* + H₂ → AcOH + H*", "reacting_bonds": {"where_the_path's_search_began": "at a Pt atom bonded to nine Pt, for the third molecule that was tried", "bonds_to_form": ["H186–O131"], "bonds_to_break": ["H185–H186"], "pairs_that_the_search_drew_together": ["H185–Pt100"], "bonds_free_to_break_or_stay": ["O131–Pt82", "O132–Pt86"]}, "outcome": "Two saddles were found on the path.", "values": [{"quantity": "barrier, from the bound molecule to the highest saddle"}, {"quantity": "energy of the highest saddle, from the reactants apart", "eV": {"optB88-vdW": 0.33, "rev-vdW-DF2": 0.25, "RPBE": 0.59}}, {"quantity": "largest rise to a saddle on the path itself, between the two states that give it in r²SCAN+rVV10", "definition": "The energy of saddle 2 less that of intermediate 2. It's the path's largest rise from a minimum to a later saddle.", "eV": {"r²SCAN+rVV10": 0.41, "optB88-vdW": 0.25, "rev-vdW-DF2": 0.28, "RPBE": 0.17}, "agreement": "The slab's 3 methods with dispersion span 0.16 eV, or 39% of r²SCAN+rVV10's value."}, {"quantity": "reaction energy with all the products on the surface, from the reactants apart", "eV": {"r²SCAN+rVV10": -0.57, "optB88-vdW": -0.53, "rev-vdW-DF2": -0.54, "RPBE": -0.62}, "agreement": "The slab's 3 methods with dispersion agree on the sign, and span 0.04 eV, or 7% of r²SCAN+rVV10's value. RPBE, without dispersion, has the same sign as r²SCAN+rVV10."}, {"quantity": "reaction energy with the by-product in the gas, from the reactants apart", "eV": {"r²SCAN+rVV10": 0.07, "optB88-vdW": 0.09, "rev-vdW-DF2": -0.09, "RPBE": -1.45}, "agreement": "The slab's 3 methods with dispersion disagree on the sign, and span 0.18 eV, about a value near zero. RPBE, without dispersion, has the opposite sign to r²SCAN+rVV10."}, {"quantity": "desorption energy of the by-product, which includes the surface's relaxation afterwards, with no barrier searched for"}], "notes": ["Where two minima follow each other on the path, the saddle between them wasn't located. They can differ in conformation or in bonding."], "states": [{"state": "the path's start", "is": "a minimum", "energy_eV": -0.11, "lengths_Å": {"H186–O131": 2.5, "H185–H186": 0.9, "H185–Pt100": 1.69, "O131–Pt82": 2.13, "O132–Pt86": 2.12}, "bonded_neighbours_Å": {"Pt82": "O131 2.13, 9 Pt at 2.74 to 2.81", "Pt86": "O132 2.12, 9 Pt at 2.74 to 2.85", "Pt100": "H186 1.69, H185 1.69, 9 Pt at 2.77 to 2.82", "O131": "C130 1.26, Pt82 2.13", "O132": "C130 1.26, Pt86 2.12", "H185": "H186 0.90, Pt100 1.69", "H186": "H185 0.90, Pt100 1.69"}, "bader_charges_e": {"Pt82": 0.21, "Pt86": 0.21, "Pt100": 0.04, "O131": -1.15, "O132": -1.14, "H185": 0.06, "H186": 0.06, "sum over the atoms from the gas": 0.12}, "work_function_eV": 3.18, "dipole_e_Å": 2.49, "other_bonds_since_the_reactants": "Pt100–H186 formed"}, {"state": "saddle 1", "is": "a saddle", "energy_eV": -0.06, "lengths_Å": {"H186–O131": 2.49, "H185–H186": 1.25, "H185–Pt100": 1.58, "O131–Pt82": 2.13, "O132–Pt86": 2.12}, "angles_deg": {"H185–H186–O131": 102, "Pt82–O131–H186": 77}, "imaginary_wavenumber_per_cm": 558, "bonded_neighbours_Å": {"Pt82": "O131 2.13, 9 Pt at 2.74 to 2.81", "Pt86": "O132 2.12, 9 Pt at 2.74 to 2.86", "Pt100": "H186 1.57, H185 1.58, 9 Pt at 2.77 to 2.84", "O131": "C130 1.26, Pt82 2.13", "O132": "C130 1.26, Pt86 2.12", "H185": "Pt100 1.58", "H186": "Pt100 1.57"}, "bader_charges_e": {"Pt82": 0.21, "Pt86": 0.21, "Pt100": -0.01, "O131": -1.15, "O132": -1.14, "H185": 0.1, "H186": 0.1}, "work_function_eV": 3.19, "dipole_e_Å": 2.49}, {"state": "intermediate 1", "is": "a minimum", "energy_eV": -0.24, "lengths_Å": {"H186–O131": 2.65, "H185–H186": 2.03, "H185–Pt100": 1.72, "O131–Pt82": 2.12, "O132–Pt86": 2.14}, "other_bonds_since_the_reactants": "Pt86–H185, Pt90–H185 and Pt100–H186 formed"}, {"state": "intermediate 2", "is": "a minimum", "energy_eV": -0.25, "lengths_Å": {"H186–O131": 2.32, "H185–H186": 2.01, "H185–Pt100": 1.54, "O131–Pt82": 2.16, "O132–Pt86": 2.11}, "bonded_neighbours_Å": {"Pt82": "H186 1.83, O131 2.16, 9 Pt at 2.73 to 2.92", "Pt86": "O132 2.11, 9 Pt at 2.73 to 2.85", "Pt100": "H185 1.54, H186 1.72, 9 Pt at 2.71 to 2.92", "O131": "C130 1.26, Pt82 2.16", "O132": "C130 1.26, Pt86 2.11", "H185": "Pt100 1.54", "H186": "Pt100 1.72, Pt99 1.79, Pt82 1.83"}, "bader_charges_e": {"Pt82": 0.22, "Pt86": 0.22, "Pt100": 0.05, "O131": -1.15, "O132": -1.14, "H185": 0.01, "H186": -0.01}, "work_function_eV": 3.23, "dipole_e_Å": 2.45, "other_bonds_since_the_reactants": "Pt82–H186, Pt99–H186 and Pt100–H186 formed"}, {"state": "saddle 2", "is": "a saddle", "lengths_Å": {"H186–O131": 1.69, "H185–H186": 1.86, "H185–Pt100": 1.54, "O131–Pt82": 2.87, "O132–Pt86": 2.1}, "angles_deg": {"H185–H186–O131": 93, "Pt82–O131–H186": 32}, "imaginary_wavenumber_per_cm": 675, "bonded_neighbours_Å": {"Pt82": "H186 1.68, 9 Pt at 2.74 to 2.79", "Pt86": "O132 2.10, 9 Pt at 2.74 to 2.85", "Pt100": "H185 1.54, H186 1.93, 9 Pt at 2.74 to 2.85", "O131": "C130 1.24", "O132": "C130 1.27, Pt86 2.10", "H185": "Pt100 1.54", "H186": "Pt82 1.68, Pt100 1.93"}, "bader_charges_e": {"Pt82": -0.01, "Pt86": 0.25, "Pt100": 0.04, "O131": -1.19, "O132": -1.12, "H185": 0.04, "H186": 0.17}, "work_function_eV": 3.32, "dipole_e_Å": 2.36}, {"state": "the path's end", "is": "a minimum", "energy_eV": -0.57, "lengths_Å": {"H186–O131": 1.0, "H185–H186": 2.23, "H185–Pt100": 1.54, "O131–Pt82": 3.25, "O132–Pt86": 2.94}, "bonded_neighbours_Å": {"Pt82": "9 Pt at 2.70 to 2.78", "Pt86": "9 Pt at 2.70 to 2.80", "Pt100": "H185 1.54, 9 Pt at 2.71 to 2.83", "O131": "H186 1.00, C130 1.33", "O132": "C130 1.21", "H185": "Pt100 1.54", "H186": "O131 1.00"}, "bader_charges_e": {"Pt82": -0.09, "Pt86": 0.06, "Pt100": 0.03, "O131": -1.18, "O132": -1.21, "H185": 0.0, "H186": 0.58}, "work_function_eV": 3.24, "dipole_e_Å": 2.43}, {"state": "the surface after the step", "is": "a minimum", "lengths_Å": {"H185–Pt100": 1.55}, "bonded_neighbours_Å": {"Pt82": "9 Pt at 2.70 to 2.79", "Pt86": "9 Pt at 2.70 to 2.79", "Pt100": "H185 1.55, 9 Pt at 2.71 to 2.83", "H185": "Pt100 1.55"}, "bader_charges_e": {"Pt82": -0.01, "Pt86": -0.01, "Pt100": 0.03, "H185": 0.01}, "dipole_e_Å": 2.38}, {"state": "the leaving gas", "is": "a molecule of C₂H₄O₂", "lengths_Å": {"H186–O131": 0.97}, "bonded_neighbours_Å": {"O131": "H186 0.97, C130 1.36", "O132": "C130 1.20", "H186": "O131 0.97"}, "bader_charges_e": {"O131": -1.15, "O132": -1.23, "H186": 0.59}, "homo_lumo_gap_eV": {"r²SCAN+rVV10": 6.05}}], "vibrations_at_its_top": {"method": "r²SCAN+rVV10, harmonic, with imaginary wavenumbers written as negative", "moving_atoms": "C2H5O2", "zero_point_energy_less_the_reactants_eV": 0.05, "wavenumbers_per_cm": [3149, 3114, 3035, 2349, 1602, 1474, 1454, 1359, 1334, 1253, 1038, 1018, 941, 700, 666, 606, 584, 493, 444, 241, 224, 210, 163, 135, 105, 104, -677]}, "positions_Å": {"saddle 2": "Pt82 -2.82 11.22 12.73; Pt86 -1.45 8.85 12.88; Pt100 -4.20 8.82 12.86; C129 -1.55 9.67 17.21; C130 -2.00 9.75 15.76; O131 -2.93 10.53 15.51; O132 -1.39 8.95 14.98; H133 -2.23 9.02 17.76; H134 -1.60 10.66 17.65; H135 -0.53 9.28 17.28; H185 -4.22 8.60 14.38; H186 -3.47 10.25 13.94", "the surface after the step": "Pt82 -2.76 11.19 12.73; Pt86 -1.43 8.84 12.73; Pt100 -4.13 8.87 12.84; H185 -3.98 8.98 14.37"}}], "notes_on_the_results": {"doubts": ["The bound molecule has a bond far longer than in the gas (H–H, by 22%), so it's only loosely called whole."]}, "run_times": ["r²SCAN+rVV10 relaxation, with the learned potential PET-MAD choosing the steps, 6 runs (178 to 186 atoms): 268 to 1,381 s each on 16 vCPUs (AMD EPYC, Intel Xeon).", "r²SCAN+rVV10 single point, with a search for lower electronic states, 12 runs (178 to 186 atoms): 2,264 to 4,694 s each on 16 vCPUs (AMD EPYC, Intel Xeon).", "r²SCAN+rVV10 relaxation of a molecule in the DFT code, with the learned potential PET-MAD choosing the steps, 2 runs (2 to 8 atoms): 11 to 26 s each on 8 vCPUs (AMD EPYC).", "r²SCAN+rVV10 single point of a molecule in the DFT code, with a search for lower electronic states, 2 runs (2 to 8 atoms): 14 to 29 s each on 8 vCPUs (AMD EPYC).", "search for the step's paths with the learned potential PET-MAD and D3(BJ) (186 atoms): 5,448 s on 32 vCPUs (AMD EPYC).", "r²SCAN+rVV10 search for saddles and their ends in the DFT code, with the learned potential PET-MAD choosing the steps (186 atoms): 14,087 s on 16 vCPUs (AMD EPYC).", "anneals by molecular dynamics, and relaxations with a learned potential, and not DFT (178 atoms): 69 s on one shared H100.", "rev-vdW-DF2 single point of a molecule in the DFT code, with a search for lower electronic states, 2 runs (2 to 8 atoms): 11 to 41 s each on 8 vCPUs (AMD EPYC, Intel Xeon).", "optB88-vdW single point of a molecule in the DFT code, with a search for lower electronic states, 2 runs (2 to 8 atoms): 9 to 42 s each on 8 vCPUs (AMD EPYC, Intel Xeon).", "RPBE single point of a molecule in the DFT code, with a search for lower electronic states, 2 runs (2 to 8 atoms): 6 to 23 s each on 8 vCPUs (AMD EPYC, Intel Xeon).", "rev-vdW-DF2 single point, with a search for lower electronic states (184 atoms): 2,757 s on 16 vCPUs (Intel Xeon).", "optB88-vdW single point, with a search for lower electronic states (184 atoms): 1,636 s on 16 vCPUs (AMD EPYC).", "RPBE single point, with a search for lower electronic states (184 atoms): 2,848 s on 16 vCPUs (Intel Xeon).", "rev-vdW-DF2 single points on 6 structures in the DFT code, with a search for lower electronic states (186 atoms): 12,824 s on 16 vCPUs (Intel Xeon).", "a run of the DFT code that needed more memory (186 atoms): 8,708 s on 16 vCPUs (AMD EPYC).", "optB88-vdW single points on 6 structures in the DFT code, with a search for lower electronic states (186 atoms): 3,683 s on 32 vCPUs (AMD EPYC).", "RPBE single points on 6 structures in the DFT code, with a search for lower electronic states (186 atoms): 11,940 s on 16 vCPUs (Intel Xeon).", "r²SCAN+rVV10 force constants by finite differences in the DFT code, 5 runs (178 to 186 atoms): 2,198 to 15,449 s each on 16 vCPUs (Intel Xeon).", "r²SCAN+rVV10 force constants by finite differences in the DFT code, 2 runs (2 to 8 atoms): 23 to 907 s each on 8 vCPUs (AMD EPYC, Intel Xeon)."]}